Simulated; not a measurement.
{"material": "amorphous Ge₁₅Te₇₅Se₁₀", "family": "selector and phase-change alloys", "design": {"base": "Te", "second": "Ge", "second_percent": 15, "third": "Se", "third_percent": 10, "fourth": null, "fourth_percent": 0}, "nominal_atomic_percent": {"Ge": 15.0, "Se": 10.0, "Te": 75.0}, "method": "One cell of this glass, which learned potentials quenched from the melt and DFT then relaxed. One cell's values scatter about the glass's. The melts were cooled under a load, which was chosen to bring six trial glasses near their measured densities. So fast a quench leaves more disorder than a real glass has, and the composition may really crystallise or unmix. VASP then calculated the cells in r²SCAN+rVV10 at one k-point, without spin. A cell counts as relaxed if no force is over 0.15 eV/Å. A learned potential proposes how the ions follow a strain or a field, and directions in which it slides are pinned. That can leave one cell's modulus a fifth too high. The moduli are Voigt's averages, an upper bound. Neighbours are counted within 0.4 Å of the sum of their covalent radii but not across four-membered rings, and their means are over the atoms. The mean bond length averages each kind of bond's median. The formation energy is from the elements' crystals and molecules, whose runs had their own cutoff and k-meshes, with no correction. The electrons' responses are plain r²SCAN's. The spectrum is of independent electrons on a finer mesh, with the empty bands raised by HSE06's shift. Tauc's line is fitted where α is 100,000 to 400,000 per cm. The index is at 1550 nm, from that spectrum alone. The index leaves out the defects' absorption, below the Tauc gap or under 0.25 eV in r²SCAN. A nearly gapless cell's index can be a fifth from the others'.", "check_against_measurements": {"summary": "Against measurements on chalcogenide films and glasses, this method's mean error, and its root-mean-square error in a change, were: density 3% low and 4% (32 cases, and 1 with no value); Young's modulus 14% low and 20% (32 cases); index 7% high and 11% (18 cases); dielectric constant κ 4% high and 24% (8 cases, and 2 with no value); Tauc gap 22% low and 29% (27 cases). Over amorphous materials of all sorts, they were 1% high and 2% for 50 bond lengths, and 1% high and 13% for 53 coordination numbers. Between like materials the Tauc gap did no better than predicting no change. There were too few cases to judge dielectric constant κ. No formation energy or thermal conductivity was compared.", "properties": {"density": {"bar": "met", "least_change_taken_as_resolved": "10%"}, "Young's modulus": {"bar": "missed, with an error in a change of 20%, against a bar of 13% and 44% for predicting no change", "least_change_taken_as_resolved": "22%"}, "refractive index": {"bar": "missed, with an error in a change of 11%, against a bar of 3.5% and 22% for predicting no change", "least_change_taken_as_resolved": "13%"}, "mean bond length": {"bar": "missed, with an error in a change of 2.7% among films, against a bar of 2% and 22% for predicting no change", "least_change_taken_as_resolved": "4%"}, "mean coordination number": {"bar": "missed, with an error in a change of 13% (15% among films), against a bar of 10% and 69% for predicting no change", "least_change_taken_as_resolved": "17%"}}, "failed": {"Tauc gap, between like materials": "an error in a change of 29%, against a bar of 9% and 24% for predicting no change"}}, "atoms_in_the_cell": {"Ge": 15, "Se": 10, "Te": 75}, "density_g_per_cm3": 5.407, "youngs_modulus_gpa": 16.86, "mean_coordination": 2.5, "mean_bond_length_angstrom": 2.71, "formation_energy_ev_per_atom": 0.071, "refractive_index": 4.306, "tauc_gap_ev": 0.71, "bulk_modulus_gpa": 14.188, "shear_modulus_gpa": 6.475, "hse06_gap_between_levels_at_gamma_ev": 0.384, "failures": ["It gave no response to a field. Its gap in r²SCAN is under 0.25 eV, which is too narrow for a finite field."], "structure_from_the_learned_potential": {"cubic_cell_side_angstrom": 15.124, "positions_angstrom": {"Ge": [[2.042, 12.72, 2.943], [11.167, 1.36, 0.027], [2.637, 5.497, 0.127], [11.003, 9.653, 14.057], [2.384, 8.178, 3.429], [2.352, 9.123, 7.848], [1.503, 9.501, 5.507], [13.929, 4.03, 1.031], [1.395, 10.588, 15.057], [13.157, 7.782, 6.929], [8.019, 7.942, 13.941], [1.624, 4.369, 3.687], [9.777, 9.356, 7.806], [13.265, 6.752, 13.694], [7.303, 11.484, 13.092]], "Se": [[0.04, 2.875, 2.694], [9.898, 1.783, 13.128], [6.924, 13.486, 14.434], [13.161, 9.059, 13.157], [7.306, 9.985, 14.992], [4.056, 7.45, 7.714], [0.601, 6.504, 3.898], [5.696, 11.012, 11.475], [9.54, 8.765, 12.34], [10.239, 14.73, 1.197]], "Te": [[3.517, 11.52, 1.165], [1.59, 14.29, 13.928], [14.009, 9.894, 5.668], [14.161, 6.594, 1.024], [14.883, 2.848, 13.946], [3.63, 12.796, 12.352], [2.038, 3.305, 6.054], [11.437, 4.222, 9.256], [8.507, 3.467, 6.408], [3.928, 4.524, 2.394], [15.048, 9.733, 1.955], [2.425, 11.994, 5.42], [11.167, 11.458, 10.641], [7.346, 2.496, 13.849], [9.368, 6.13, 0.169], [4.65, 0.108, 1.39], [6.016, 6.657, 12.818], [13.239, 3.727, 11.363], [0.011, 5.822, 12.135], [5.677, 10.181, 5.546], [8.915, 15.032, 5.817], [13.833, 4.266, 5.915], [4.788, 2.844, 5.746], [7.746, 4.787, 11.694], [9.951, 8.8, 5.237], [5.482, 14.76, 12.718], [11.493, 11.239, 2.176], [1.98, 4.053, 9.859], [8.444, 6.116, 9.192], [15.092, 13.433, 6.963], [10.766, 8.633, 1.375], [8.378, 1.822, 9.507], [12.519, 15.005, 3.409], [14.967, 6.166, 7.799], [13.607, 0.443, 14.57], [7.476, 8.73, 8.917], [10.644, 0.238, 9.232], [2.756, 2.052, 0.008], [4.032, 7.794, 0.036], [11.802, 8.351, 9.088], [8.379, 11.857, 2.789], [2.594, 0.142, 3.329], [2.189, 8.778, 13.375], [4.203, 3.913, 13.683], [14.636, 12.457, 2.411], [8.498, 4.999, 4.022], [15.059, 11.238, 9.583], [11.66, 6.334, 5.38], [4.412, 6.354, 4.55], [5.823, 12.364, 3.813], [4.017, 2.058, 9.919], [7.314, 7.387, 4.717], [9.957, 11.944, 8.164], [3.058, 11.416, 8.902], [0.66, 8.475, 9.69], [6.41, 4.628, 7.822], [12.543, 2.378, 7.583], [6.931, 1.006, 2.688], [2.542, 0.229, 8.385], [5.162, 0.141, 6.416], [10.881, 12.261, 14.692], [10.537, 1.635, 4.197], [6.345, 15.079, 9.062], [5.841, 11.42, 8.019], [12.059, 0.452, 11.698], [14.658, 0.475, 5.217], [11.238, 5.182, 13.147], [13.869, 14.194, 9.469], [3.838, 6.15, 9.951], [9.83, 12.585, 5.076], [11.414, 3.506, 1.561], [0.65, 0.842, 10.399], [9.345, 12.916, 12.101], [7.548, 3.403, 1.338], [0.044, 12.068, 13.394]]}}, "structure_relaxed_by_dft": {"cubic_cell_side_angstrom": 15.206, "positions_angstrom": {"Ge": [[2.055, 12.776, 3.038], [11.288, 1.292, 15.149], [2.615, 5.687, 0.099], [11.094, 9.685, 14.132], [2.359, 8.174, 3.44], [2.246, 9.088, 7.935], [1.49, 9.46, 5.55], [14.001, 4.051, 0.997], [1.546, 10.742, 15.103], [13.155, 7.761, 6.975], [8.044, 8.033, 13.946], [1.627, 4.381, 3.679], [9.751, 9.431, 8.001], [13.402, 6.74, 13.838], [7.387, 11.635, 13.193]], "Se": [[0.093, 2.861, 2.596], [9.956, 1.676, 13.14], [6.965, 13.544, 14.628], [13.273, 9.078, 13.292], [7.39, 10.073, 15.046], [3.939, 7.382, 7.74], [0.569, 6.482, 3.96], [5.729, 11.232, 11.578], [9.612, 8.89, 12.379], [10.271, 14.718, 1.135]], "Te": [[3.579, 11.705, 1.235], [1.606, 14.529, 14.073], [14.042, 9.793, 5.582], [13.986, 6.632, 1.188], [14.96, 3.203, 13.817], [3.635, 13.059, 12.505], [1.999, 3.2, 6.018], [11.326, 4.102, 8.969], [8.423, 3.504, 6.293], [3.937, 4.617, 2.386], [0.01, 9.774, 1.824], [2.48, 11.974, 5.479], [11.267, 11.521, 10.844], [7.512, 2.535, 13.92], [9.372, 6.256, 0.112], [4.436, 0.253, 1.288], [6.091, 6.695, 12.792], [13.068, 3.765, 11.128], [0.38, 5.9, 12.668], [5.775, 10.141, 5.896], [9.248, 14.985, 6.016], [13.734, 4.274, 5.703], [4.784, 2.987, 5.865], [7.897, 4.829, 11.752], [9.966, 8.89, 5.402], [5.61, 14.918, 12.94], [11.66, 11.249, 2.124], [1.968, 4.191, 10.056], [8.638, 6.104, 9.269], [15.143, 13.454, 6.882], [10.714, 8.623, 1.325], [8.529, 1.859, 9.345], [12.609, 15.001, 3.347], [14.93, 6.078, 7.811], [13.741, 0.519, 14.589], [7.434, 8.768, 9.083], [10.842, 0.235, 9.328], [2.573, 2.255, 15.121], [4.178, 7.879, 0.098], [11.809, 8.318, 9.175], [8.263, 12.007, 3.022], [2.515, 0.143, 3.342], [2.549, 9.06, 13.434], [4.224, 4.019, 13.792], [14.745, 12.427, 2.481], [8.492, 5.132, 3.966], [15.098, 11.162, 9.489], [11.639, 6.289, 5.433], [4.449, 6.426, 4.487], [5.844, 12.4, 4.276], [3.785, 2.057, 10.086], [7.431, 7.582, 4.769], [10.086, 12.026, 8.31], [2.945, 11.304, 9.186], [0.53, 8.259, 9.703], [6.531, 4.736, 7.918], [12.639, 2.276, 7.351], [6.909, 0.865, 2.524], [2.397, 0.318, 8.372], [5.388, 0.304, 6.499], [11.211, 12.402, 14.837], [10.499, 1.411, 4.08], [6.365, 0.099, 9.121], [5.95, 11.316, 8.503], [12.35, 0.804, 11.678], [14.725, 0.409, 5.124], [11.376, 5.244, 13.005], [13.875, 13.963, 9.364], [3.85, 6.217, 10.026], [9.976, 12.51, 5.193], [11.468, 3.465, 1.434], [0.375, 0.737, 10.286], [9.49, 13.037, 12.259], [7.593, 3.288, 1.383], [0.168, 12.223, 13.484]]}}, "run_times": ["melt and quench on a learned NEP in LAMMPS, and an anneal on PET-MAD-S 1.6, 6 runs (100 atoms): 902 to 1,814 s each on 4 vCPUs (AMD EPYC).", "r²SCAN+rVV10 relaxation in VASP, 6 runs (100 atoms): 1,086 to 2,111 s each on 16 vCPUs (AMD EPYC, Intel Xeon).", "a step, with no result, 4 runs: 59 to 139 s each on 16 vCPUs (AMD EPYC, Intel Xeon).", "r²SCAN+rVV10 elastic constants in VASP, 6 runs (100 atoms): 976 to 1,600 s each on 16 vCPUs (AMD EPYC, Intel Xeon).", "HSE06 levels in VASP, 4 runs (100 atoms): 128 to 281 s each on 16 vCPUs (AMD EPYC).", "r²SCAN optical spectrum in VASP, 4 runs (100 atoms): 558 to 994 s each on 16 vCPUs (AMD EPYC, Intel Xeon)."]}